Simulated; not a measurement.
{"formula": "Y6Sb2AsTe3", "space_group": "C2/m", "property": "relaxed structure and formation energy", "method": {"name": "r²SCAN+rVV10", "program": "dft"}, "notes": ["A learned potential took the relaxation's first steps, and DFT finished it. No distortion of lower symmetry was looked for, except any that an order of spins or orbitals brings, so the crystal may be unstable against one.", "The values with spin–orbit coupling rest on a further run, with no atom moved. All the others leave it out.", "The hull is built from a list of measured and predicted phases of these elements, in the same method. Most of those were relaxed by a learned potential and then loosely by DFT, which in a few left the potential's cell as it was.", "In our tests the cohesive energies of 22 transition metals missed by 0.4 eV per atom on average, and a compound carries its elements' errors in proportion.", "The states at the Fermi level are averaged over about 0.1 eV.", "A label such as Y1 counts that element's sites, in the structure's order.", "The formation energy is relative to hcp Y (ferromagnetic in r²SCAN+rVV10, unlike the real metal; the moments lower that metal by about 40 meV per Y atom), rhombohedral Sb, grey As and trigonal Te.", "Our list of phases has no other structure of this formula, so none was compared."], "structure": {"cell": {"a": 18.896, "b": 4.295, "c": 8.672, "beta": 103.69}, "sites": [["Y", "4i", 0.1543, 0, 0.0823], ["Y", "4i", 0.1676, 0, 0.5763], ["Y", "4i", 0.4991, 0, 0.7763], ["Sb", "4i", 0.3336, 0, 0.6679], ["As", "2a", 0, 0, 0], ["Te", "2c", 0, 0, 0.5], ["Te", "4i", 0.3303, 0, 0.1652]], "relaxed_in": "r²SCAN+rVV10", "before_relaxation": {"source": "a calculated one from the Alexandria database", "space_group": "C2/m", "cell": {"a": 19.005, "b": 4.316, "c": 8.717, "beta": 103.74}, "sites": [["Y", "4i", 0.1542, 0, 0.0819], ["Y", "4i", 0.1673, 0, 0.576], ["Y", "4i", 0.499, 0, 0.7758], ["Sb", "4i", 0.3333, 0, 0.6681], ["As", "2a", 0, 0, 0], ["Te", "2c", 0, 0, 0.5], ["Te", "4i", 0.3303, 0, 0.1651]]}}, "values": {"formation_energy_eV_per_atom": -1.604, "energy_above_hull_meV_per_atom": 10, "cohesive_energy_eV_per_atom": 5.12, "band_gap_eV": 0.0, "states_at_fermi_level_per_eV_per_atom": 0.34, "unenhanced_sommerfeld_coefficient_mJ_per_K2_per_mol_of_atoms": 0.8, "density_g_per_cm3": 6.0, "volume_Å3_per_atom": 28.49, "magnetic_order": "none", "formation_energy_with_spin_orbit_eV_per_atom": -1.6, "band_gap_with_spin_orbit_eV": 0.0, "states_at_fermi_level_with_spin_orbit_per_eV_per_atom": 0.34, "dimensions_of_bonding": 3, "is_polar": false, "nearest_neighbours_Å": {"Y–As": 2.83, "Y–Sb": 3.01, "Y–Te": 3.08}, "neighbours": {"Y1": "1 As at 2.83 Å, 2 Sb at 3.02 Å and 3 Te (2 at 3.10 and 1 at 3.23 Å) [YAsTe₃, with angles of 84, 88, 95 and 178°]", "Y2": "3 Sb (2 at 3.01 and 1 at 3.05 Å) and 3 Te (1 at 3.08 and 2 at 3.10 Å)", "Y3": "2 As at 2.89 Å, 1 Sb at 3.05 Å and 3 Te (1 at 3.14 and 2 at 3.22 Å)", "Sb": "6 Y (2 at 3.01, 2 at 3.02 and 2 at 3.05 Å) [octahedron, angles 83 to 95°]", "As": "6 Y (2 at 2.83 and 4 at 2.89 Å) [AsY₆ octahedron, angles 84 to 96°]", "Te1": "6 Y (2 at 3.08 and 4 at 3.22 Å) [TeY₆ octahedron, angles 84 to 96°]", "Te2": "6 Y (4 at 3.10, 1 at 3.14 and 1 at 3.23 Å) [TeY₆ octahedron, angles 81 to 96°]"}, "shortest_distances_of_other_pairs_Å": {"Y–Y": 3.87}, "lowest_mixture_of_other_formulas": [{"formula": "Y2SbTe", "space_group": "R-3m", "share_of_atoms": 0.667, "formation_energy_eV_per_atom": -1.527, "structure_is_by_analogy": true}, {"formula": "Y2AsTe", "space_group": "P6_3/mmc", "share_of_atoms": 0.333, "formation_energy_eV_per_atom": -1.787, "structure_is_by_analogy": true}], "energy_above_that_mixture_meV_per_atom": 10}, "notes_on_the_results": {"notes": ["Through its 1 As and 3 Te, Y1 shares edges with 5 Y, and corners with 10 Y (Y–As/Te–Y 88 to 180°). Through its 3 Te, Y2 shares edges with 3 Y, and corners with 9 Y (Y–Te–Y 88 to 180°). Through its 2 As and 3 Te, Y3 shares edges with 8 Y, and corners with 9 Y (Y–As/Te–Y 88 to 180°). That count leaves out Sb.", "No lower state came from starting with parallel spins."], "on_the_method": {"known_error": "On compounds with a large volume per atom in our tests, it missed measured formation enthalpies by 0.06 eV per atom and volumes by 1.7% on average. Its competing phases and elements may have used any of our builds. Put on one zero, their energies agreed within 0.13 meV per atom in nine of ten, but about one magnetic run in fifty ended in another state."}}, "run_times": {"relaxation_and_ground_state": ["The learned potential PET-MAD, first guess at the structure, which DFT may not use (12 atoms): 10 s on 4 vCPUs (AMD EPYC).", "r²SCAN+rVV10 single point (12 atoms, 36 k-points, spin-polarised): 35 s on 4 vCPUs (AMD EPYC).", "r²SCAN+rVV10 single point, 4 runs (12 atoms): from 5 s (96 k-points, light settings) to 14 s (288 k-points) on 16 vCPUs (AMD EPYC), summing to 43 s.", "r²SCAN+rVV10 relaxation (12 atoms, 135 k-points, 5 steps): 18 s on 16 vCPUs (AMD EPYC).", "r²SCAN+rVV10 single point with band energies (12 atoms, 135 k-points, bands at 196 k-points): 19 s on 16 vCPUs (AMD EPYC).", "r²SCAN+rVV10 single point with density of states (12 atoms, 80 k-points, 640-point k-mesh for the density of states): 17 s on 16 vCPUs (AMD EPYC).", "r²SCAN+rVV10+SOC single point with density of states (12 atoms, 80 k-points, 640-point k-mesh for the density of states): 62 s on 16 vCPUs (AMD EPYC).", "Together these used 45 vCPU-minutes."]}}